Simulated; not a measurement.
{"formula": "C16H18FN", "space_group": "C2", "property": "refractive index and optical absorption", "method": {"name": "r²SCAN+rVV10 by independent particles, moved to HSE06's gap, without excitons, local fields, phonons or spin–orbit coupling", "program": "dft", "known_error": "In our tests on three crystals of molecules or rare-gas atoms the refractive index was 6 to 9% too high, partly because their relaxed cells are denser than the measured ones."}, "notes": ["Local fields, which are strong in a molecule or a molecular ion, would lower the index most along its bonds, and can halve the birefringence.", "The onsets rest on HSE06's gap, which is too narrow in such crystals, and leave out excitons, which lower a real edge and so take back much of that error, or reverse it. In our two tests, that gap lay 0.3 and 0.4 eV above the measured edge of absorption.", "Coordinates of k are in the reciprocal axes of the conventional cell.", "The remaining notes are on the crystal's structure and ground state.", "In a crystal of molecules, the gap in r²SCAN+rVV10 was typically 35 to 45% narrower than by G₀W₀ in our tests."], "values": {"refractive_index_at_long_wavelengths": 1.78, "electronic_permittivity": 3.17, "refractive_index_at_589_nm": 1.86, "refractive_index_at_589_nm_by_polarisation": {"at 44° from c": 1.74, "at 35° from a": 1.76, "along b": 2.06}, "birefringence_at_long_wavelengths": 0.232, "birefringence_at_589_nm": 0.321, "abbe_number": 11, "onset_of_direct_absorption_at_1_per_μm_eV": 3.5, "onset_above_band_gap_eV": 0.03, "onset_of_direct_absorption_at_10_per_μm_eV": 3.5, "direct_absorption_at_589_nm_per_μm": 0, "efficiency_of_an_ideal_solar_cell_0.5_μm_thick_by_direct_absorption_percent": 1.3}, "structure": {"cell": {"a": 10.491, "b": 6.708, "c": 18.106, "beta": 99.84}, "sites": [["C", "4c", 0.0741, 0.0058, 0.3073], ["C", "4c", 0.1025, 0.6944, 0.9158], ["C", "4c", 0.132, 0.8482, 0.8703], ["C", "4c", 0.1264, 0.7866, 0.4449], ["C", "4c", 0.1519, 0.2731, 0.5837], ["C", "4c", 0.1459, 0.8035, 0.3055], ["C", "4c", 0.1479, 0.2433, 0.1081], ["C", "4c", 0.1844, 0.5, 0.7364], ["C", "4c", 0.1748, 0.0903, 0.0623], ["C", "4c", 0.1987, 0.5652, 0.9498], ["C", "4c", 0.1913, 0.0727, 0.3659], ["C", "4c", 0.2023, 0.6444, 0.676], ["C", "4c", 0.2118, 0.8485, 0.3887], ["C", "4c", 0.2352, 0.187, 0.8006], ["C", "4c", 0.2438, 0.8319, 0.2545], ["C", "4c", 0.2413, 0.3775, 0.143], ["H", "4c", -0.0152, 0.9936, 0.3299], ["H", "4c", 0.0029, 0.6714, 0.9228], ["H", "4c", 0.0296, 0.8505, 0.4326], ["H", "4c", 0.0558, 0.9439, 0.8422], ["H", "4c", 0.0562, 0.0913, 0.2552], ["H", "4c", 0.0841, 0.3105, 0.621], ["H", "4c", 0.0912, 0.6654, 0.2939], ["H", "4c", 0.098, -0.0083, 0.0371], ["H", "4c", 0.1145, 0.335, 0.5284], ["H", "4c", 0.1102, 0.663, 0.6376], ["H", "4c", 0.1122, 0.5293, 0.7715], ["H", "4c", 0.1169, 0.6241, 0.4465], ["H", "4c", 0.1523, 0.1107, 0.5778], ["H", "4c", 0.1698, 0.8357, 0.5012], ["H", "4c", 0.1748, 0.1777, 0.4095], ["H", "4c", 0.1759, 0.4426, 0.9842], ["H", "4c", 0.165, 0.2289, 0.8363], ["H", "4c", 0.2268, 0.792, 0.7007], ["N", "4c", 0.2055, 0.5181, 0.192], ["F", "4c", 0.0248, 0.267, 0.1192]], "relaxed_in": "r²SCAN+rVV10", "starting_structure": "a measured one from the Crystallography Open Database"}, "ground_state": {"method": "r²SCAN+rVV10", "program": "dft", "energy_above_hull_meV_per_atom": 211, "magnetic_order": "none"}, "notes_on_the_results": {"notes": ["Every transition is moved up by 0.77 eV, which makes the least direct gap 3.50 eV, as in HSE06. The band gap in HSE06 is 3.47 eV, and without phonons nothing is absorbed between the two.", "The transition across r²SCAN+rVV10's least direct gap, at a point near k = (0.6, 0, 0.06), is weak: its Kane energy 2|p|²/m is 0.34 eV, as a mean over polarisations. The first transition at that point whose mean Kane energy is 1 eV or more lies 0.04 eV higher. But absorption is strong just above that gap, so the transition across the least direct gap doesn't describe the edge.", "Some polarisation reaches 1 per μm at 3.50 eV, and at 3.67 eV all of them do, a spread of 0.17 eV. The first polarisation lies at 21° from c and the last at 13° from a, 88° apart.", "Up to 11 eV, the mean ε₂, smoothed by 0.1 eV, has 5 peaks, of which the lowest in energy and the most prominent are 4.9 at 3.7 eV, 1.1 at 4.8 eV, 1.2 at 5.3 eV and 1.9 at 6.4 eV.", "The remaining notes are on the crystal's structure and ground state.", "Its volume ends 6% smaller than in the measured structure from which it began. The calculation leaves out thermal and zero-point expansion."]}, "run_times": {"this_property": ["HSE06 single point with band energies (72 atoms, 15 k-points, bands at 6 k-points): 3.2 min on 16 vCPUs (Intel Xeon).", "r²SCAN+rVV10 single point with independent-particle optics (72 atoms, 30 k-points, 255 bands, k·p interpolation between the k-points): 81 s on 16 vCPUs (Intel Xeon).", "r²SCAN+rVV10 single point with independent-particle optics (72 atoms, 30 k-points, 1 k-point for the optics, 97 empty bands): 34 s on 16 vCPUs (AMD EPYC).", "Together these used 82 vCPU-minutes."]}}